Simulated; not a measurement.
{"formula": "LuNiC2", "space_group": "Amm2", "property": "relaxed structure and ground state", "method": {"name": "r²SCANh", "program": "dft", "in_general": "The crystal is relaxed with density functional theory in a plane-wave PAW code, using r²SCANh, a hybrid of r²SCAN with a tenth of exact exchange, with spin. DFT starts from a learned potential's guess (PET-MAD or PET-OMat) where that lies near the starting structure, and from the starting structure too where the guess goes far. A few collinear magnetic orders are tried wherever a moment survives, and the relaxation keeps the starting symmetry unless such an order lowers it. All this is at 0 K, for perfectly ordered crystals, without zero-point energy, spin–orbit coupling, a Hubbard U or long-range dispersion forces. Here r²SCAN relaxes each crystal first and searches its magnetic orders. r²SCANh then relaxes it again on a coarser k-mesh, and its energy is corrected to the usual mesh by the change that r²SCAN shows between the two. That leaves an error of about 2 meV per atom in an insulator, and up to 20 in a metal. Where both functionals give a crystal no moments and a gap of over 0.15 eV, and r²SCAN shows that the coarser mesh displaces its structure, that is corrected in the same way.", "caveats": ["Elemental Ni's magnetic order and energy are in doubt, since its d orbitals have several states. In our tests in HSE06, a ferromagnet of lower symmetry lay 0.05 eV per atom below the cubic one that was compared."]}, "notes": ["r²SCANh began from r²SCAN's result, and ran on a coarser k-mesh. Its energy is corrected to the usual mesh by the change that r²SCAN shows between the two, which in a metal leaves it uncertain by 5 to 20 meV per atom.", "Elemental Ni's magnetic order and energy are in doubt, since its d orbitals have several states. In our tests in HSE06, a ferromagnet of lower symmetry lay 0.05 eV per atom below the cubic one that was compared."], "values": {"volume_Å3_per_atom": 11.4, "density_g_per_cm3": 9.38, "formation_energy_eV_per_atom": -0.419, "band_gap_eV": 0.0, "magnetic_order": "none"}, "structure": {"cell": {"a": 3.467, "b": 4.443, "c": 5.921}, "sites": [["Lu", "2a", 0, 0, 0], ["Ni", "2b", 0.5, 0, 0.3921], ["C", "4e", 0.5, 0.1538, 0.7]], "relaxed_in": "r²SCANh", "starting_structure": "a calculated one from the Materials Project", "before_relaxation": {"space_group": "Amm2", "cell": {"a": 3.448, "b": 4.457, "c": 5.914}, "sites": [["Lu", "2a", 0, 0, 0], ["Ni", "2b", 0.5, 0, 0.3907], ["C", "4e", 0.5, 0.1541, 0.7007]]}}, "notes_on_the_results": {"notes": ["Relaxed LuNiC₂: space group Amm2, 4 atoms in the primitive cell, 11.40 Å³ per atom, 9.38 g/cm³", "Neighbours: Lu has 8 C (4 at 2.57 and 4 at 2.60 Å) and 6 Ni (4 at 2.89 and 2 at 2.90 Å). Ni has 4 C (2 at 1.91 and 2 at 1.95 Å) and 6 Lu (4 at 2.89 and 2 at 2.90 Å). C has 1 C at 1.37 Å, 2 Ni at 1.91 and 1.95 Å and 4 Lu (2 at 2.57 and 2 at 2.60 Å). The shortest Lu–Lu distance is 3.47 Å and Ni–Ni 3.47 Å.", "Formation energy: −0.419 eV per atom, from hcp Lu (space group P6_3/mmc, ferromagnetic in the lowest state that our search found in r²SCANh, unlike the real metal), ferromagnetic fcc Ni (space group Fm-3m) and graphite (space group P6_3/mmc).", "Magnetism: no moments. No lower state with moments came from a search in r²SCAN, or from a start with high spins in r²SCANh.", "r²SCAN had relaxed the crystal to 11.42 Å³ per atom.", "Band gap (r²SCANh): none, so it is a metal."]}, "run_times": {"this_calculation": ["r²SCAN single point, 6 runs (4 atoms): from 7 s (192 k-points, spin-polarised) to 38 s (4,500 k-points) on 4 vCPUs, summing to 83 s.", "r²SCAN relaxation (4 atoms, 900 k-points, 6 steps): 19 s on 4 vCPUs (AMD EPYC).", "r²SCAN relaxation (4 atoms, 4,500 k-points, 5 steps): 17 s on 16 vCPUs (AMD EPYC).", "r²SCANh single point, 3 runs (4 atoms, 9×9×9 k-mesh): from 96 s to 3.1 min (spin-polarised) on 16 vCPUs (AMD EPYC), summing to 6.3 min.", "r²SCANh relaxation (4 atoms, 9×9×9 k-mesh, 5 steps): 3.7 min on 16 vCPUs (AMD EPYC).", "Together these used 2.9 vCPU-hours."]}}